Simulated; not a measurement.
{"formula": "CdPuF5", "space_group": "C2/c", "property": "orbital make-up of the electronic states", "method": {"name": "r²SCAN+U (U = 1 eV on Pu), with Löwdin's projections of the states", "program": "dft", "known_error": "We haven't tested it with a U on an f shell, and without a U another choice of orbitals often changes a share by 10 to 60% of itself, and typically moves a centre by 0.1 eV, or by 0.3 for an early metal's d and 0.7 for a metal's p."}, "notes": ["The DFT code projects the states on free atoms' orbitals, made orthogonal by Löwdin's method, and our own script averages over energy, so counts and shares are approximate.", "A shell's centre is the mean energy of the middle 80% of its filled states, over all its element's atoms, and its marks are the means around their 10% and 90% points. Its count includes its share of the bonds, so a formally empty shell has one too.", "What a shell has below the lowest energy that is counted, as in the 2s bands of N, O and F, is left out, so its count can be short.", "In our tests against measurement (in arXiv:1505.05245 and arXiv:2007.11150), r²SCAN put the d states of Zn and Cd 1.6 to 3.2 eV too high.", "Energies are from the valence-band top, and states are counted down to −12 eV, or −17 for Cd 4d. A shell may have gaps between its marks, so its centre is a mean and needn't be a level. Weight in a distant band can pull a mark far out, and the centre too.", "The U lowers the filled states of the shell that it acts on and raises the empty ones, so these figures depend on its size.", "In reality the 5f states of Pu are much changed by spin–orbit coupling and by correlation, which are left out, so their figures are only a rough guide.", "The shares of the highest filled and the lowest empty state are means over any states that are degenerate with them. Those within 0.3 eV can differ, since a flatter band nearby can outweigh that state.", "The rest of the states lies in shells that aren't named, such as most elements' outer s, or in no orbital, as between the atoms. At the lowest empty state it is so large that the named shells are a poor description. Most metals' empty p shells aren't projected on, so their neighbours' counts and shares take in part of that weight.", "The d shell of Pu is wide enough to take in part of the neighbours' states, so its weight in the filled states can be too high.", "The remaining notes are on the crystal's structure and ground state.", "With spin–orbit coupling a gap in r²SCAN+U is usually too narrow, so it needn't be nearer the real one than the gap without.", "r²SCAN+U can choose the wrong magnetic order, or give one to a crystal that really has none."], "caution": "The crystal's structure or ground state is in some doubt; see the notes after the results.", "values": {"filled_shells": {"Cd 4d": {"electrons_per_atom": 9.9, "centre_eV": -8.05, "lower_mark_eV": -8.7, "upper_mark_eV": -5.3}, "Pu 6d": {"electrons_per_atom": 0.9, "centre_eV": -5.61, "lower_mark_eV": -7.3, "upper_mark_eV": -4.5}, "Pu 5f": {"electrons_per_atom": 5.2, "centre_eV": -0.41, "lower_mark_eV": -2.6, "upper_mark_eV": 0.0}, "F 2p": {"electrons_per_atom": 5.6, "centre_eV": -5.14, "lower_mark_eV": -6.9, "upper_mark_eV": -4.2}}, "shares_within_0.3_eV_of_the_valence_band_top_percent": {"Pu 5f": 96, "F 2p": 3, "the rest": 1}, "shares_within_0.3_eV_of_the_conduction_band_bottom_percent": {"Pu 5f": 88, "F 2p": 3, "Pu 6d": 1, "the rest": 8}, "shares_of_the_highest_filled_state_percent": {"Pu 5f": 98, "F 2p": 1, "the rest": 1}, "shares_of_the_lowest_empty_state_percent": {"F 2p": 4, "Pu 5f": 2, "Pu 6d": 1, "the rest": 94}, "other_spins_edge_below_the_valence_band_top_eV": 3.29, "other_spins_edge_above_the_conduction_band_bottom_eV": 0.16, "top_and_bottom_have_opposite_spins": false}, "structure": {"cell": {"a": 9.643, "b": 7.142, "c": 8.073, "beta": 114.33}, "sites": [["Cd", "4a", 0, 0, 0], ["Pu", "4e", 0, 0.4559, 0.25], ["F", "4e", 0, 0.123, 0.25], ["F", "8f", 0.0081, 0.319, 0.97], ["F", "8f", 0.2464, 0.0237, 0.6291]], "relaxed_in": "r²SCAN+U (U = 1 eV on Pu)", "starting_structure": "a calculated one from the Alexandria database"}, "ground_state": {"method": "r²SCAN+U", "program": "dft", "energy_above_hull_meV_per_atom": 127, "magnetic_order": "ferromagnetic", "kind_of_order_is_decided_in_this_method": false}, "notes_on_the_results": {"notes": ["The remaining notes are on the crystal's structure and ground state.", "The ground state's moments on plutonium are the spins alone, without the orbital moments that spin–orbit coupling brings. The real moments on plutonium, and their order, may be quite different, or they may vanish.", "The magnetic order is undecided, since the lowest states are too close to rank with confidence.", "The gap depends on the order: in r²SCAN+U and on the same k-points, another state, with opposed spins and no net moment, has a gap that is 0.11 eV wider.", "The electrons with a U may settle in several states, and this is the lowest that a search found in this cell."]}, "run_times": {"this_property": ["r²SCAN+U single point with density of states (14 atoms, 100 k-points, 800-point k-mesh for the density of states, spin-polarised): 1.7 min on 16 vCPUs (Intel Xeon)."]}}